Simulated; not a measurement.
{"formula": "Cr2GaC", "space_group": "P6_3/mmc", "property": "the elastic constants, and the bulk, shear and Young's moduli", "method": {"name": "small strains, starting from the crystal as relaxed in BLYP", "program": "our DFT code", "run_in": "BLYP", "as_run": ["Our DFT code strained the relaxed crystal, in BLYP."], "in_general": "The cell is strained slightly along each independent direction, its atoms are relaxed, and the elastic constants are read from the stresses, in the ground state's own method and magnetic order. The moduli are Hill's means for a dense polycrystal at 0 K. They say how a perfect crystal gives at first, and nothing of when it yields or breaks. Our DFT code, VASP or ABINIT gives the forces and stresses, and our own scripts fit the constants to them. Outside our DFT code they also relax the atoms, and they correct VASP's stress for its cutoff."}, "notes": ["Our DFT code strained the relaxed crystal, in BLYP."], "structure": {"cell": {"a": 2.942, "c": 12.595}, "sites": [["Cr", "4f", "1/3", "2/3", 0.5837], ["Ga", "2c", "1/3", "2/3", 0.25], ["C", "2a", 0, 0, 0]], "relaxed_in": "BLYP", "starting_structure": "a calculated one from the Materials Project"}, "values": {"bulk_modulus_in_GPa": 138, "shear_modulus_in_GPa": 91, "Young's_modulus_in_GPa": 223}, "notes_on_the_results": {"notes": ["Elastic constants in GPa (atoms relaxed under strains of about 2%, x along a and y in the plane of a and b, averaged over magnetic domains): C₁₁ = 251, C₁₂ = 70.0, C₁₃ = 85.9, C₃₃ = 258, C₄₄ = 94.8.", "A polycrystal, by Hill's mean: bulk modulus 138 GPa, shear modulus 90.5 GPa, Young's modulus 223 GPa, Poisson's ratio 0.23."]}, "run_times": {"this_calculation": ["Our DFT code, BLYP relaxation in a fixed cell for the elastic constants, 7 runs (16 atoms, 1,430 k-points, spin-polarised): from 68 s (1 step) to 5.2 min (4 steps) on 16 vCPUs (AMD EPYC), summing to 29 min."]}}